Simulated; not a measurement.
{"formula": "MgIn6Cl8", "space_group": "R-3", "property": "electric field gradients and quadrupole couplings", "method": {"name": "r²SCAN+rVV10", "program": "dft", "known_error": "In our tests on 74 crystals, 83 quadrupole couplings of various elements lay typically 10% from the measured ones, and within 25% four times in five, though small ones can be far off."}, "notes": ["The gradients are for atoms at rest. Vzz is the tensor's principal value of largest size. A coupling is the size of eQVzz/h, for the isotope's tabulated quadrupole moment Q (Stone, IAEA, INDC(NDS)-0833, 2021). A site's number counts its element's sites in the structure's order.", "Spin–orbit coupling is left out, which can move the gradients at and beside In. In our tests it moved some heavy elements' by next to nothing, and Bi's in Bi₂Se₃ by over half.", "The remaining notes are on the crystal's structure and ground state.", "The gap of a halide in r²SCAN+rVV10 is typically 25 to 35% too narrow, by our tests."], "caution": "The crystal's structure or ground state is in some doubt; see the notes after the results.", "values": {"sites": {"Mg": {"Vzz_1e21_V_per_m2": 0.049, "asymmetry": 0.0, "isotope": "25Mg", "quadrupole_coupling_size_MHz": 0.235, "highest_NQR_line_MHz": 0.071}, "In": {"Vzz_1e21_V_per_m2": -6.6, "asymmetry": 0.39, "isotope": "115In", "quadrupole_coupling_size_MHz": 123, "highest_NQR_line_MHz": 20.3}, "Cl1": {"Vzz_1e21_V_per_m2": -5.67, "asymmetry": 0.0, "Vzz_axis": "along c", "isotope": "35Cl", "quadrupole_coupling_size_MHz": 11.2, "highest_NQR_line_MHz": 5.6}, "Cl2": {"Vzz_1e21_V_per_m2": -3.81, "asymmetry": 0.45, "Vzz_axis": "at 73° to its shortest bond (to Mg)", "isotope": "35Cl", "quadrupole_coupling_size_MHz": 7.52, "highest_NQR_line_MHz": 3.88}}}, "structure": {"cell": {"a": 9.291, "c": 17.165}, "sites": [["Mg", "3a", 0, 0, 0], ["In", "18f", 0.0094, 0.4036, 0.912], ["Cl", "6c", 0, 0, 0.2772], ["Cl", "18f", 0.0367, 0.7994, 0.9183]], "relaxed_in": "r²SCAN+rVV10", "starting_structure": "a calculated one from the Alexandria database"}, "ground_state": {"method": "r²SCAN+rVV10", "program": "dft", "energy_above_hull_meV_per_atom": 28, "magnetic_order": "none"}, "notes_on_the_results": {"notes": ["By Löwdin's projections, Cl1's p orbital along the axis of Vzz holds 1.90 electrons, and the two across it 1.76 each on average; Cl2's p orbital along the axis of Vzz holds 1.88 electrons, and the two across it 1.82 each on average. These counts move charge from anions to cations, so they compare only between sites with like neighbours, and to about 0.03 electron. In our tests an imbalance of under 0.2 electron followed the gradient poorly.", "The remaining notes are on the crystal's structure and ground state.", "The crystal's relaxation moved far from the starting structure."]}, "run_times": {"this_property": ["r²SCAN+rVV10 single point with electric field gradients (15 atoms, 108 k-points): 11 s on 16 vCPUs (Intel Xeon).", "r²SCAN+rVV10 single point (15 atoms, 108 k-points): 9 s on 16 vCPUs (Intel Xeon).", "Together these used 5.3 vCPU-minutes."]}}